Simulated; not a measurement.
{"formula": "Ta4NiP", "space_group": "P4/mcc", "property": "Raman spectrum", "method": {"name": "harmonic modes at Γ, from force constants by perturbation theory in r²SCAN", "program": "The DFT code, with our own scripts for the modes and their symmetries", "known_error": "In our tests on 8 metals, half of 23 measured Raman lines were met within 2.1%, but three were 13 to 15% off."}, "notes": ["Only a few kinds of bond are examined in naming a mode's motion, so it may also stretch others.", "The lines' areas aren't calculated.", "The k-points can move a metal's low modes far: in our tests a denser mesh raised one by half in one metal, and made a large imaginary one real in another.", "The values leave out spin–orbit coupling.", "The remaining notes are on the crystal's structure and ground state.", "A real form can lie above another if it is made at high pressure or temperature. DFT can also misrank two forms, as r²SCAN puts rutile above anatase, and hcp Co above bcc."], "caution": "Some of these results are doubtful; see the notes after them.", "values": {"lines_allowed_by_symmetry": 10, "strongest_line_cm-1": null, "strongest_line_percent_of_area": null, "strongest_line_efficiency_1e-9_per_cm_per_sr": null, "total_efficiency_1e-9_per_cm_per_sr": null, "lines": [{"frequency_cm-1": 91, "symmetry": "Eg", "kinetic_energy_and_motion": "Ta 99%"}, {"frequency_cm-1": 130, "symmetry": "B2g", "kinetic_energy_and_motion": "Ta 100%"}, {"frequency_cm-1": 138, "symmetry": "Eg", "kinetic_energy_and_motion": "Ta 95%"}, {"frequency_cm-1": 142, "symmetry": "B1g", "kinetic_energy_and_motion": "Ta 100%"}, {"frequency_cm-1": 155, "symmetry": "A1g", "kinetic_energy_and_motion": "Ta 100%"}, {"frequency_cm-1": 166, "symmetry": "B1g", "kinetic_energy_and_motion": "Ta 100%"}, {"frequency_cm-1": 177, "symmetry": "B2g", "kinetic_energy_and_motion": "Ta 100%"}, {"frequency_cm-1": 183, "symmetry": "A1g", "kinetic_energy_and_motion": "Ta 100%"}, {"frequency_cm-1": 248, "symmetry": "Eg", "kinetic_energy_and_motion": "Ni 98%"}, {"frequency_cm-1": 353, "symmetry": "Eg", "kinetic_energy_and_motion": "P 96%; stretches Ta–P"}], "optical_modes_by_where_symmetry_allows_them": {"Raman": "2A1g + 2B1g + 2B2g + 4Eg", "infrared": "2A2u + 5Eu", "neither Raman nor infrared": "A1u + 4A2g + B1u + B2u"}}, "structure": {"cell": {"a": 6.13, "c": 4.923}, "sites": [["Ta", "8m", 0.1612, 0.3365, 0], ["Ni", "2a", 0, 0, 0.25], ["P", "2c", 0.5, 0.5, 0.25]], "relaxed_in": "r²SCAN", "starting_structure": "a calculated one from the Materials Project"}, "ground_state": {"method": "r²SCAN", "program": "dft", "energy_above_hull_meV_per_atom": 129, "magnetic_order": "none"}, "notes_on_the_results": {"notes": ["In r²SCAN the crystal has no gap, so any laser would be in resonance.", "A separate calculation of its harmonic spectrum, by frozen waves, found no imaginary mode at its own wavevectors.", "The remaining notes are on the crystal's structure and ground state.", "The crystal lies 129 meV per atom above another structure of this formula, one from our own calculations in space group P4/nbm."]}, "run_times": {"this_property": ["r²SCAN DFPT Γ-point phonons with their ground state (12 atoms, 448 k-points): 8.8 min on 16 vCPUs (AMD EPYC)."]}}